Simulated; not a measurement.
{"formula": "CaTiO3", "space_group": "Pm-3m", "property": "surface energy and band edges", "of": {"face": "(2 1 0)", "terminations": ["TiO2, with CaO at 0.86 Å beneath it as cut", "CaO, with TiO2 at 0.86 Å beneath it as cut"]}, "method": {"name": "r²SCAN on a slab, with HSE06 for the band edges that are marked so", "program": "dft", "known_error": "In our tests on ten faces, ionisation energies were on average 0.4 eV off in HSE06 and 0.8 in r²SCAN, and up to 1.1 and 1.7 too low (MgO), and seven faces' affinities 0.3 and 0.4 eV off on average, and up to 0.9 and 1.2; the surface energy is untested."}, "notes": ["The band edges are the crystal's own, and leave out the face's states in the gap, which either side may hold.", "The cut breaks 30.1 Ca–O (2.72 Å) and 9.0 Ti–O (1.93 Å) bonds per nm², for the two new faces together.", "The slab's two sides differ, so its energy and stress are their means, and any pair of numbers is in the order of the terminations.", "The slab is bare and stoichiometric. A learned potential (PET-OMat) chose its cut and starting positions, from which r²SCAN relaxed it, with its middle held. A reconstruction may have been missed.", "The remaining notes are on the crystal's structure and ground state.", "The gap in r²SCAN is typically 20 to 30% too narrow, by our tests."], "caution": "Some of these results are doubtful; see the notes after them.", "values": {"mean_surface_energy_J_per_m2": 1.22, "ionisation_energy_eV": [6.02, 4.96], "electron_affinity_eV": [3.69, 2.64], "ionisation_energy_hse06_eV": [6.64, 5.58], "electron_affinity_hse06_eV": [3.23, 2.17], "filled_surface_states_above_valence_top_eV": 0.26, "mean_tensile_surface_stress_averaged_over_directions_N_per_m": 1.8, "outer_atoms_move_out_from_slab_middle_A": [{"O": {"least": -0.24, "greatest": 0.31}, "Ti": -0.14}, {"Ca": -0.5, "O": -0.29}]}, "structure": {"cell": {"a": 3.852}, "sites": [["Ca", "1a", 0, 0, 0], ["Ti", "1b", 0.5, 0.5, 0.5], ["O", "3c", 0, 0.5, 0.5]], "relaxed_in": "r²SCAN", "starting_structure": "a calculated one from the Materials Project", "slab": {"atoms": 45, "thickness_A": 15.5, "surface_cell": {"a": 3.85, "b": 8.61, "gamma": 90.0}}}, "ground_state": {"method": "r²SCAN", "program": "dft", "energy_above_hull_meV_per_atom": 66, "magnetic_order": "none"}, "notes_on_the_results": {"notes": ["Relaxed in a learned potential, the crystal itself gains a little by distorting, which may have lowered this surface energy by up to 0.11 J/m².", "Another cut of this face, which the learned potential puts about as low or lower, wasn't calculated to the end or failed a check.", "The remaining notes are on the crystal's structure and ground state.", "The crystal lies 66 meV per atom above another structure of this formula, a measured one (COD 1567488) in space group Pnma."]}, "run_times": {"this_property": ["The learned potential PET-OMat, first guess at the structure, which DFT may not use (5 atoms): 8 s on 4 vCPUs (AMD EPYC).", "The learned potential PET-OMat, screening and relaxations of candidate slabs, 3 runs (at most 128 atoms): from 84 s (1 face) to 3.4 min (7 faces) on 16 vCPUs (AMD EPYC), summing to 6.8 min.", "r²SCAN single point, 10 runs: from 6 s (5 atoms, 252 k-points) to 1.9 min (40 atoms, 18 k-points, cell with vacuum) on 4 vCPUs (Intel Xeon), summing to 7.3 min.", "r²SCAN single point, 7 runs (cell with vacuum): from 21 s (60 atoms, 9 k-points) to 60 s (90 atoms, 9 k-points) on 16 vCPUs (Intel Xeon), summing to 4.6 min.", "r²SCAN relaxation in a fixed cell (20 atoms, 25 k-points, cell with vacuum, 5 steps): 39 s on 4 vCPUs (Intel Xeon).", "r²SCAN relaxation in a fixed cell, 8 runs (cell with vacuum): from 17 s (30 atoms, 25 k-points, 6 steps) to 2.3 min (60 atoms, 15 k-points, 12 steps) on 16 vCPUs (Intel Xeon), summing to 8.9 min.", "r²SCAN single point with band energies, 5 runs (cell with vacuum): from 22 s (30 atoms, 36 k-points, bands at 23 k-points) to 2.3 min (90 atoms, 9 k-points, bands at 16 k-points) on 16 vCPUs (Intel Xeon), summing to 6.1 min.", "r²SCAN single point with band energies, 2 runs (5 atoms, bands at 1 k-point): 4 s (256 k-points) and 5 s (108 k-points) on 4 vCPUs (Intel Xeon).", "HSE06 single point (5 atoms, 256 k-points): 6 s on 16 vCPUs (AMD EPYC).", "HSE06 single point, 3 runs (cell with vacuum): from 41 s (20 atoms, 16 k-points) to 3.1 min (60 atoms, 4 k-points) on 16 vCPUs (Intel Xeon), summing to 5.0 min.", "r²SCAN relaxation in a fixed cell (40 atoms, 15 k-points, cell with vacuum, 7 steps): 2.5 min on 4 vCPUs (Intel Xeon Platinum 8488C).", "r²SCAN single point, 2 runs: 4 s (10 atoms, 126 k-points) and 67 s (40 atoms, 18 k-points, cell with vacuum) on 4 vCPUs (Intel Xeon 6975P-C).", "Together these used 9.2 vCPU-hours.", "These runs were for 5 cuts of its faces together."]}}